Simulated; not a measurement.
{"formula": "KNb3O6(TeO3)2", "space_group": "Pbcm", "property": "effective masses", "method": {"name": "r²SCAN without spin–orbit coupling or phonons, as the bare bands' conductivity masses, averaged over each edge's carriers at 300 K", "program": "The DFT code and BoltzTraP2 26.3.1", "known_error": "We have no test on bands as narrow as its holes', whose masses depend strongly on the functional, and whose real carriers often hop as small polarons, while in our tests the electrons' masses of 12 semiconductors were 8% off HSE06's."}, "notes": ["A carrier's mass is the harmonic mean over directions.", "The distance to the next band is the least at one k-point, among the states within 0.1 eV of the edge.", "Values are capped at 50 mₑ. A heavier mass is only rough, and the interpolation's noise can make it far too light.", "Coordinates of k are in the reciprocal axes of the conventional cell.", "The remaining notes are on the crystal's structure and ground state.", "The gap in r²SCAN is typically 20 to 30% too narrow, by our tests."], "structure": {"cell": {"a": 4.019, "b": 14.945, "c": 17.484}, "sites": [["K", "4d", 0.233, 0.0719, 0.25], ["Nb", "4d", 0.2351, 0.7937, 0.25], ["Nb", "8e", 0.2328, 0.6501, 0.0697], ["Te", "8e", 0.3846, 0.0865, 0.5974], ["O", "4c", 0.7063, 0.25, 0], ["O", "4d", 0.2145, 0.3006, 0.25], ["O", "8e", 0.2142, 0.1458, 0.0679], ["O", "8e", 0.2839, 0.5664, 0.5232], ["O", "8e", 0.2902, 0.7075, 0.1682], ["O", "8e", 0.2898, 0.6035, 0.6736], ["O", "8e", 0.2999, 0.531, 0.1298]], "relaxed_in": "r²SCAN", "starting_structure": "a calculated one from the Materials Project"}, "values": {"electron_mass_mₑ": 1.5, "electron_masses_by_direction_mₑ": {"along c": 0.55, "along b": 7.2, "along a": 12}, "electron_density_of_states_mass_mₑ": 3.9, "effective_density_of_conduction_states_at_300_K_per_cm3": 1.9e+20, "conduction_bottom_at": "Γ", "distance_to_the_next_conduction_band_eV": 0.0, "hole_mass_mₑ": 5.1, "hole_masses_by_direction_mₑ": {"along a": 2.2, "along b": 8.4, "along c": "over 50"}, "hole_density_of_states_mass_mₑ": 8.2, "effective_density_of_valence_states_at_300_K_per_cm3": 5.8e+20, "valence_top_at": "zone-boundary point k = (0.5, 0, 0)", "distance_to_the_next_valence_band_eV": 0.0}, "ground_state": {"method": "r²SCAN", "program": "dft", "energy_above_hull_meV_per_atom": 0, "magnetic_order": "none"}, "notes_on_the_results": {"notes": ["Holes, whose edge lies at the zone-boundary point k = (0.5, 0, 0): 2.19 mₑ along a, 8.39 along b and 120 along c, with a harmonic mean of 5.14. Their density-of-states mass, with all bands and valleys, is 8.15 mₑ. At the edge's own wavevector, the next band lies 0.01 eV lower. Among the states within 0.1 eV of the edge, that vertical distance falls to zero."]}, "run_times": {"this_property": ["r²SCAN single point with band energies, 9 runs (72 atoms, 10 k-points): from 10 s (bands at 1 k-point) to 5.5 min (bands at 160 k-points) on 16 vCPUs, summing to 27 min.", "BoltzTraP2, band interpolation and Boltzmann transport (72 atoms, 26 bands, 479 irreducible k-points): 16 s on 4 vCPUs (AMD EPYC).", "Together these used 7.2 vCPU-hours."]}}